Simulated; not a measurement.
{"formula": "BiCrO3", "space_group": "Pnma", "property": "electronic permittivity and Born charges", "method": {"name": "HSE06 perturbation theory, with the ions held, on the structure from r²SCAN+U (U = 1 eV on Cr), in its magnetic order", "program": "dft", "known_error": "In our tests of HSE06 on 15 magnetic insulators, beside four in which it gave no value or didn't finish, the electronic permittivity was typically 6% from the measured one, and no crystal's mean error was much over 10%, except in two compounds of Eu, whose values were 20 and 51% too high."}, "notes": ["The indices and the reflectance, at normal incidence, hold well below the gap and above the vibrations, and the polarisability is by Clausius and Mossotti's relation. A single permittivity is a mean over directions, and the single index and the reflectance follow from the mean electronic permittivity. The principal indices are listed lowest first, and the birefringence is their spread.", "Tensors have x along a and y in the plane of a and b, and a Born tensor is that of the atom at its site's listed position, with a row for each direction of the field. An element's sites are numbered in the structure's order.", "The structure's stability wasn't tested in HSE06.", "The values leave out spin–orbit coupling.", "The remaining notes are on the crystal's structure and ground state.", "The measured crystal that matches it was made under high pressure, and may be only metastable at normal pressure.", "In our tests on oxides, the gap in r²SCAN with a U missed measured ones by 0.5 eV on average, and was about as often too wide as too narrow.", "With spin–orbit coupling a gap in r²SCAN+U is usually too narrow, so it needn't be nearer the real one than the gap without.", "r²SCAN+U can choose the wrong magnetic order, or give one to a crystal that really has none."], "caution": "Some of these results are doubtful; see the notes after them.", "structure": {"cell": {"a": 5.574, "b": 7.741, "c": 5.404}, "sites": [["Bi", "4c", 0.0479, 0.25, 0.4921], ["Cr", "4a", 0, 0, 0], ["O", "4c", 0.4764, 0.25, 0.5879], ["O", "8d", 0.2033, 0.5425, 0.6999]], "relaxed_in": "r²SCAN+U (U = 1 eV on Cr)", "starting_structure": "a measured one from the Crystallography Open Database"}, "values": {"electronic_permittivity": 6.53, "refractive_index": 2.55, "principal_refractive_indices": [2.534, 2.559, 2.572], "birefringence": 0.037, "reflectance_below_the_gap": 0.191, "electronic_polarisability_Å3_per_formula_unit": 9.02, "electronic_permittivity_tensor": [[6.42, 0, 0], [0, 6.55, 0], [0, 0, 6.61]], "born_charges_e": [{"site": "Bi", "mean": 5.22, "tensor": [[5.09, 0, 0.12], [0, 5.24, 0], [0.62, 0, 5.32]]}, {"site": "Cr", "mean": 3.48, "tensor": [[3.56, -0.24, 0.33], [-0.07, 3.43, 0.22], [0.06, -0.13, 3.46]]}, {"site": "O1", "mean": -2.82, "tensor": [[-2.44, 0, -0.68], [0, -3.07, 0], [-0.6, 0, -2.94]]}, {"site": "O2", "mean": -2.94, "tensor": [[-3.11, 0.19, 0.18], [0.16, -2.8, -0.15], [0.14, -0.24, -2.92]]}]}, "ground_state": {"method": "r²SCAN+U", "program": "dft", "energy_above_hull_meV_per_atom": 20, "magnetic_order": "antiferromagnetic"}, "notes_on_the_results": {"notes": ["The field's k-mesh was a little too coarse. So HSE06's response is corrected by half of the change that PBEsol+U shows from that mesh to a converged one, since HSE06's electronic permittivity changed by about that share in our tests. Uncorrected, the mean electronic permittivity is 6.42."]}, "run_times": {"this_property": ["HSE06 single point (20 atoms, 24 k-points, spin-polarised): 34 s on 16 vCPUs (AMD EPYC).", "HSE06 DFPT permittivity and Born charges with their ground state (20 atoms, 24 k-points, spin-polarised): 21 min on 32 vCPUs (AMD EPYC).", "PBEsol+U single point (20 atoms, 36 k-points, spin-polarised): 9 s on 4 vCPUs (AMD EPYC).", "PBEsol+U single point (20 atoms, 180 k-points, spin-polarised): 11 s on 16 vCPUs (AMD EPYC).", "PBEsol+U single point with band energies, 2 runs (20 atoms, 180 k-points, spin-polarised): 18 s (bands at 25 k-points) and 19 s (bands at 101 k-points) on 16 vCPUs (AMD EPYC).", "PBEsol+U DFPT permittivity and Born charges with their ground state, 2 runs (20 atoms, spin-polarised): 82 s (24 k-points) and 6.5 min (72 k-points, 384-point k-mesh for the field's response in a reduced basis) on 16 vCPUs (AMD EPYC).", "Together these used 14 vCPU-hours."]}}